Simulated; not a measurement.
{"formula": "TiFe14Ga", "space_group": "Cmmm", "property": "relaxed structure and formation energy", "method": {"name": "r²SCAN", "program": "dft", "known_error": "On magnetic metals in our tests, it missed measured formation enthalpies by 0.08 eV per atom and volumes by 2% on average. Its competing phases and elements may have used any of our builds. Put on one zero, their energies agreed within 0.13 meV per atom in nine of ten, but about one magnetic run in fifty ended in another state."}, "notes": ["A learned potential took the relaxation's first steps, and DFT finished it. No distortion of lower symmetry was looked for, except any that an order of spins or orbitals brings, so the crystal may be unstable against one.", "The hull is built from a list of measured and predicted phases of these elements, in the same method. Most of those were relaxed by a learned potential and then loosely by DFT, which in a few left the potential's cell as it was.", "In our tests the cohesive energies of 22 transition metals missed by 0.4 eV per atom on average, and a compound carries its elements' errors in proportion.", "The states at the Fermi level are averaged over about 0.1 eV.", "A label such as Fe1 counts that element's sites, in the structure's order.", "The formation energy is relative to ω-Ti (lower in r²SCAN than its usual form), ferromagnetic bcc Fe and α-Ga.", "Our list of phases has no other structure of this formula, so none was compared.", "r²SCAN puts the magnetic metals Cr, Fe and Co too low in energy beside many of their compounds, so one that has been made can seem unstable, most of all where that element is among its competing phases. In our tests, the formation energies of CoSb, Co₂P, Zr₂Co, HfCo₂, FeGe, FeSi and Cr₃Si lay about 0.1 to 0.2 eV per atom above measured ones, but those of Pt's alloys with Cr or Fe (CrPt₃, FePt, FePt₃ and Fe₃Pt) lay about as far below.", "r²SCAN can give a metal moments that are too large, or that the real one lacks, and can choose the wrong order."], "values": {"formation_energy_eV_per_atom": -0.065, "energy_above_hull_meV_per_atom": 11, "cohesive_energy_eV_per_atom": 4.62, "band_gap_eV": 0.0, "states_at_fermi_level_per_eV_per_atom": 0.55, "unenhanced_sommerfeld_coefficient_mJ_per_K2_per_mol_of_atoms": 1.29, "density_g_per_cm3": 7.76, "volume_Å3_per_atom": 12.02, "magnetic_order": "ferrimagnetic", "kind_of_order_is_decided_in_this_method": true, "net_moment_μB_per_formula_unit": 34.11, "dimensions_of_bonding": 3, "is_polar": false, "nearest_neighbours_Å": {"Fe–Fe": 2.44, "Fe–Ga": 2.5, "Ti–Fe": 2.5}, "neighbours": {"Ti": "12 Fe (4 at 2.50, 4 at 2.54 and 4 at 2.89 Å) and 2 Ga at 2.91 Å", "Fe1, Fe2 and Fe4": "14 Fe (8 at 2.44 to 2.50 and 6 at 2.83 to 2.91 Å)", "Fe3": "10 Fe (4 at 2.50, 2 at 2.91 and 4 at 2.92 Å), 2 Ti at 2.50 Å and 2 Ga at 2.50 Å", "Fe5": "12 Fe (8 at 2.49 to 2.51 and 4 at 2.86 to 2.91 Å), 1 Ga at 2.87 Å and 1 Ti at 2.89 Å", "Fe6": "12 Fe (6 at 2.44 to 2.51 and 6 at 2.83 to 2.92 Å), 1 Ti at 2.54 Å and 1 Ga at 2.55 Å", "Ga": "12 Fe (4 at 2.50, 4 at 2.55 and 4 at 2.87 Å) and 2 Ti at 2.91 Å"}, "lowest_mixture_of_other_formulas": [{"formula": "Fe", "share_of_atoms": 0.625}, {"formula": "Fe5Ga", "space_group": "C2/m", "share_of_atoms": 0.188, "formation_energy_eV_per_atom": -0.09, "structure_is_by_analogy": true}, {"formula": "Ti2Fe3Ga", "space_group": "P6_3/mmc", "share_of_atoms": 0.188, "formation_energy_eV_per_atom": -0.316, "structure_is_by_analogy": true}], "energy_above_that_mixture_meV_per_atom": 11}, "structure": {"cell": {"a": 5.81, "b": 8.154, "c": 8.12}, "sites": [["Ti", "2a", 0, 0, 0], ["Fe", "2c", 0.5, 0, 0.5], ["Fe", "2d", 0, 0, 0.5], ["Fe", "4e", 0.25, 0.25, 0], ["Fe", "4f", 0.25, 0.25, 0.5], ["Fe", "8n", 0, 0.2516, 0.2507], ["Fe", "8o", 0.2491, 0, 0.2576], ["Ga", "2b", 0.5, 0, 0]], "relaxed_in": "r²SCAN", "before_relaxation": {"source": "a calculated one from the Alexandria database", "space_group": "Cmmm", "cell": {"a": 5.731, "b": 8.101, "c": 8.135}, "sites": [["Ti", "2a", 0, 0, 0], ["Fe", "2c", 0.5, 0, 0.5], ["Fe", "2d", 0, 0, 0.5], ["Fe", "4e", 0.25, 0.25, 0], ["Fe", "4f", 0.25, 0.25, 0.5], ["Fe", "8n", 0, 0.2518, 0.2506], ["Fe", "8o", 0.2496, 0, 0.257], ["Ga", "2b", 0.5, 0, 0]]}}, "notes_on_the_results": {"notes": ["The relaxed crystal is itself among the listed phases, one from Alexandria."]}, "run_times": {"relaxation_and_ground_state": ["The learned potential PET-OMat, first guess at the structure, which DFT may not use (16 atoms): 9 s on 4 vCPUs (Intel Xeon).", "r²SCAN single point, 2 runs (16 atoms, spin-polarised): 44 s (48 k-points) and 86 s (256 k-points, light settings) on 4 vCPUs.", "r²SCAN single point (16 atoms, 256 k-points, spin-polarised, light settings): 2.5 min on one H100 GPU.", "r²SCAN single point, 2 runs (16 atoms, 256 k-points, spin-polarised, light settings): 4.6 to 9.3 min each on 16 vCPUs (AMD EPYC).", "r²SCAN relaxation, 2 runs (16 atoms, 240 k-points, spin-polarised, 7 steps): 1.8 to 2.0 min each on 4 vCPUs (Intel Xeon 6975P-C).", "r²SCAN single point, 42 runs (16 atoms): from 16 s (256 k-points, light settings) to 7.9 min (256 k-points, spin-polarised, light settings) on 4 vCPUs, summing to 67 min.", "r²SCAN single point, 42 runs (16 atoms, spin-polarised): from 11 s to 2.3 min (both of those: 256 k-points, light settings) on 16 vCPUs, summing to 24 min.", "r²SCAN single point, 4 runs (16 atoms, 256 k-points, spin-polarised, light settings): 4 to 6 s each on one H100 GPU, summing to 19 s.", "r²SCAN single point, with its SCF unconverged (16 atoms, 256 k-points, spin-polarised, light settings): 6.7 min on 4 vCPUs (AMD EPYC).", "r²SCAN single point with band energies (16 atoms, 1,024 k-points, bands at 193 k-points, spin-polarised): 5 s on one H100 GPU.", "Together these used 15 vCPU-hours and 2.9 min of an H100."]}}